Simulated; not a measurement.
{"guest": "Al", "face": "RuAl(100)", "about": "Al in place of Ru, from the face inwards. That bears on whether it gathers at the face of a growing film of RuAl, or is buried in it. The face was cut from the crystal with a = 2.99 Å, with Al outermost.", "method": "Plane-wave PAW DFT in VASP 6.6.1, with its usual datasets at 450 eV. rev-vdW-DF2 made the structures, from the proposals of the learned potential PET-MAD. RPBE, BEEF-vdW and r²SCAN+rVV10 are single points on those, with all lengths scaled to each one's own lattice. The face is an ideal one, in a small cell with no other defect, and energies are electronic unless they say otherwise. The slab is Al40Ru32, 11.8 Å thick with its lowest 24 atoms held, in a cell of 0.72 nm² by 25.5 Å. Its k-mesh is 3×3 for structures and 4×4 shifted for energies, which are extrapolated from a Gaussian smearing of 0.2 eV, and have a dipole correction. The slab's runs have no spin, and each state was tested for a magnet from one start in rev-vdW-DF2. Against rev-vdW-DF2's, lengths are +1.0% in RPBE, +0.6% in BEEF-vdW, -0.4% in r²SCAN+rVV10. The guest is counted from solid Al, and the atom that it replaces from solid Ru, which needn't be in equilibrium with this compound.", "search": "One Ru atom was replaced in each of 2 of its planes. At each site, PET-MAD relaxed 32 starts up to 1.5 Å off the site, and DFT the lowest one or two that stayed within 2.4 Å of it and left the other atoms on theirs. Any structure in which whole planes of the film had slid was set aside, even if lower, since these values are for the unfaulted film. The guest may be lower between the atoms, on top of the face, or where a neighbour has filled the site, none of which is sought here, and nor is any barrier.", "known_errors": ["Our check against measurements, mostly quoted ones, had only lone atoms in pure metals, with no halogen and only two on a lattice site. It added the interstitials' zero-point energies. For the deepest H's energy against the enthalpy of solution in the bulk, in 14 cases (H), rev-vdW-DF2 was off by a mean 0.11 eV (24% of their mean size), and by 21% in the changes between them, which met our mark. The first figure is 42% in RPBE, 52% in BEEF-vdW and 23% in r²SCAN+rVV10. For the face's state against the deepest, beside the enthalpy of segregation, in 15 cases (C, S, Si and H), rev-vdW-DF2 was off by a mean 0.29 eV (23% of their mean size), and by 56% in the changes between them, which missed our mark. The first figure is 25% in RPBE, 25% in BEEF-vdW and 30% in r²SCAN+rVV10. Those on a lattice site were off by 0.70 eV (50%) and 0.75 eV (79%), against measurements that we had marked beforehand as weak.", "In random samples, the differences between a case's states and tops moved by a mean 0.01 eV (1% of their mean size) and at most 0.10 eV, in 174 cases, with two more k-points each way in rev-vdW-DF2. Lone atoms' formation energies then moved by a mean 0.01 eV (1% of their mean size) and at most 0.14 eV, in 171 cases. The Bader charges' grid wasn't tested.", "Our DFT code, a second code with its own datasets, differed on the energies between states and tops by a mean 0.02 eV (1% of their mean size) and at most 0.14 eV, in 122 cases, and in r²SCAN+rVV10 by a mean 0.02 eV (1% of their mean size) and at most 0.15 eV, in 122 cases. It didn't repeat the formation energies.", "On lattice sites, a larger slab moved those differences in rev-vdW-DF2 by a mean 0.11 eV (13% of their mean size) and at most 0.53 eV, in 18 cases, and the formation energies by a mean 0.09 eV (5% of their mean size) and at most 0.59 eV, in 20 cases.", "Between the atoms, a larger slab moved those differences in rev-vdW-DF2 by a mean 0.08 eV (4% of their mean size) and at most 0.37 eV, in 9 cases, and the formation energies by a mean 0.05 eV (4% of their mean size) and at most 0.20 eV, in 9 cases.", "With three times the starts, on the same potential, 1 of 119 states and 1 of 15 tops were new or over 0.05 eV lower."], "sites": [{"site_under_the_outermost_atoms_Å": 1.3, "the_guest_lies": "in the site", "formation_energy_eV": {"rev-vdW-DF2": 1.02, "RPBE": 1.08, "BEEF-vdW": 1.12, "r²SCAN+rVV10": 1.1, "range": "0.10 eV, 9% of their mean size", "signs": "agree"}, "energy_over_that_at_4.3_Å_eV": {"rev-vdW-DF2": 0.85, "RPBE": 0.91, "BEEF-vdW": 0.94, "r²SCAN+rVV10": 1.06, "range": "0.21 eV, 22% of their mean size", "signs": "agree"}, "in_rev-vdW-DF2": {"move_off_the_site_Å": 0.27, "height_over_the_clean_face's_outermost_atoms_Å": -1.53, "nearest_neighbours_Å": {"Al": [2.63, 2.63, 2.63, 2.63, 2.73, 2.73, 2.73, 2.73], "Ru": [2.64, 2.89, 2.89, 2.89, 2.89]}, "bader_charge_e": 1.03, "largest_move_of_a_film_atom_Å": 0.16, "it_and_its_neighbours_Å": "Al 0.00 0.00 -1.53; Al 2.25 0.00 -2.88; Al 0.00 -2.25 -2.88; Al 0.00 2.25 -2.88; Al -2.25 0.00 -2.88; Ru 0.00 0.00 -4.17; Al 0.00 -2.15 0.16; Al 2.15 0.00 0.16; Al -2.15 0.00 0.16; Al 0.00 2.15 0.16; Ru 2.03 -2.03 -1.21; Ru -2.03 2.03 -1.21; Ru -2.03 -2.03 -1.21; Ru 2.03 2.03 -1.21"}}, {"site_under_the_outermost_atoms_Å": 4.3, "the_guest_lies": "in the site", "formation_energy_eV": {"rev-vdW-DF2": 0.17, "RPBE": 0.17, "BEEF-vdW": 0.18, "r²SCAN+rVV10": 0.04, "range": "0.14 eV, 100% of their mean size", "signs": "agree"}, "in_rev-vdW-DF2": {"move_off_the_site_Å": 0.02, "height_over_the_clean_face's_outermost_atoms_Å": -4.28, "nearest_neighbours_Å": {"Al": [2.71, 2.71, 2.71, 2.71, 2.72, 2.72, 2.72, 2.72], "Ru": [2.85, 2.9, 2.9, 2.9, 2.9, 2.9]}, "bader_charge_e": 0.68, "largest_move_of_a_film_atom_Å": 0.17, "it_and_its_neighbours_Å": "Al 0.00 0.00 -4.28; Al -2.22 0.00 -5.85; Al 0.00 -2.22 -5.85; Al 2.22 0.00 -5.85; Al 0.00 2.22 -5.85; Al 0.00 -2.24 -2.73; Al -2.24 0.00 -2.73; Al 2.24 0.00 -2.73; Al 0.00 2.24 -2.73; Ru 0.00 0.00 -1.43; Ru -2.05 -2.05 -4.27; Ru 2.05 -2.05 -4.27; Ru 2.05 2.05 -4.27; Ru -2.05 2.05 -4.27; Ru 0.00 0.00 -7.18"}}], "run_times": ["rev-vdW-DF2 single points on a crystal at several volumes in VASP, 3 runs (1 to 2 atoms): 364 to 379 s each on 16 vCPUs (AMD EPYC).", "RPBE single points on a crystal at several volumes in VASP, 3 runs (1 to 2 atoms): 19 to 45 s each on 16 vCPUs (AMD EPYC).", "BEEF-vdW single points on a crystal at several volumes in VASP, 3 runs (1 to 2 atoms): 347 to 384 s each on 16 vCPUs (AMD EPYC).", "r²SCAN+rVV10 single points on a crystal at several volumes in VASP, 3 runs (1 to 2 atoms): 96 to 132 s each on 16 vCPUs (AMD EPYC).", "a search with the learned potential PET-MAD, 3 runs (72 atoms): 42 to 69 s each on 16 vCPUs (AMD EPYC).", "rev-vdW-DF2 relaxation of a slab in VASP, with the learned potential PET-MAD choosing the steps, 4 runs (72 atoms): 689 to 1,344 s each on 16 vCPUs (AMD EPYC, Intel Xeon).", "rev-vdW-DF2 single point on a slab in VASP, with Bader's charges by critic2, 3 runs (72 atoms): 587 to 734 s each on 16 vCPUs (AMD EPYC, Intel Xeon).", "RPBE, BEEF-vdW and r²SCAN+rVV10 single points on a slab in VASP, 3 runs (72 atoms): 2,734 to 4,289 s each on 16 vCPUs (AMD EPYC, Intel Xeon).", "rev-vdW-DF2 test for spin in VASP, 3 runs (72 atoms): 1,511 to 2,073 s each on 16 vCPUs (AMD EPYC, Intel Xeon)."]}